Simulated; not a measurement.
{"formula": "Pt2CuAl", "space_group": "P4/mmm", "property": "surface energy and work function", "of": {"face": "(0 0 1)", "termination": "half a plane of CuAl, with 2 Pt at 1.75 Å beneath it as cut"}, "method": {"name": "r²SCAN on a slab", "program": "dft", "known_error": "In our r²SCAN tests, work functions were 0.2 eV too low on average and up to 0.7 (37 faces of 16 crystals), and five elements' mean surface energies within 21% of measurement; compounds' are untested."}, "notes": ["The surface stress is rough: in our test on one face of a metal, it went from 0.8 to 1.9 N/m with the mesh and the thickness.", "The cut leaves half of one plane on each side, and a face that ends in a whole plane can have very different values.", "The cut breaks 25.4 Pt–Al (2.64 Å), 25.4 Pt–Cu (2.64 Å) and 12.7 Cu–Al (2.80 Å) bonds per nm², for the two new faces together.", "The slab is bare and stoichiometric. A learned potential (PET-OMat) chose its cut and starting positions, from which r²SCAN relaxed it. A reconstruction may have been missed, and no other thickness was tried.", "The values leave out spin–orbit coupling.", "The remaining notes are on the crystal's structure and ground state.", "A real form can lie above another if it is made at high pressure or temperature. DFT can also misrank two forms, as r²SCAN puts rutile above anatase, and hcp Co above bcc."], "caution": "The crystal's structure or ground state is in some doubt; see the notes after the results.", "structure": {"cell": {"a": 3.966, "c": 3.497}, "sites": [["Pt", "2e", 0, 0.5, 0.5], ["Cu", "1a", 0, 0, 0], ["Al", "1c", 0.5, 0.5, 0]], "relaxed_in": "r²SCAN", "starting_structure": "a calculated one from the Materials Project", "slab": {"atoms": 32, "thickness_A": 14.0, "surface_cell": {"a": 5.61, "b": 5.61, "gamma": 90.0}}}, "values": {"surface_energy_J_per_m2": 2.07, "work_function_eV": 4.35, "tensile_surface_stress_averaged_over_directions_N_per_m": 0.9, "outer_atoms_move_out_from_slab_middle_A": {"Cu": -0.24, "Al": -0.31}}, "ground_state": {"method": "r²SCAN", "program": "dft", "energy_above_hull_meV_per_atom": 12, "magnetic_order": "none"}, "notes_on_the_results": {"notes": ["Another cut of this face gives 2.25 J/m², as the mean of its two sides.", "Another cut of this face gives 2.2 J/m².", "The remaining notes are on the crystal's structure and ground state.", "The crystal lies 12 meV per atom above another structure of this formula, one from Alexandria in space group I4/mmm."]}, "run_times": {"this_property": ["The learned potential PET-OMat, first guess at the structure, which DFT may not use (4 atoms): 13 s on 4 vCPUs (AMD EPYC).", "The learned potential PET-OMat, screening and relaxations of candidate slabs, 3 runs (at most 112 atoms): from 25 s (1 face) to 2.8 min (13 faces) on 16 vCPUs, summing to 3.7 min.", "r²SCAN relaxation in a fixed cell, 5 runs (cell with vacuum): from 16 s (16 atoms, 100 k-points, 4 steps) to 46 s (32 atoms, 49 k-points, 4 steps) on 16 vCPUs (AMD EPYC), summing to 2.4 min.", "r²SCAN single point, 4 runs (cell with vacuum): from 34 s (28 atoms, 121 k-points) to 57 s (32 atoms, 100 k-points) on 16 vCPUs (AMD EPYC), summing to 2.9 min.", "r²SCAN single point, 5 runs: from 15 s (4 atoms, 3,724 k-points) to 47 s (16 atoms, 196 k-points, cell with vacuum) on 4 vCPUs (AMD EPYC), summing to 2.4 min.", "Together these used 2.6 vCPU-hours.", "These runs were for 5 cuts of its faces together."]}}